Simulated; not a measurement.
{"formula": "Pr2TeS2", "space_group": "P-3m1", "property": "band gap", "method": {"name": "HSE06, without phonons or spin–orbit coupling, but for the values that name the coupling", "program": "our DFT code", "known_error": "In our tests on six semiconductors with 4f electrons in the core, HSE06's gap was narrower than the measured one, mostly an edge of absorption, by 0.35 eV on average and by up to 0.6."}, "notes": ["Real 4f levels can lie within the gap, and absorb light below it.", "The remaining notes are on the crystal's structure and ground state.", "Pr is calculated as trivalent, with its 4f electrons held in the core, so their moment and levels are left out. Its PAW file is pslibrary's, regenerated with an added f projector that was set by agreement with VASP.", "The ground state's values with spin–orbit coupling are our DFT code's without it, plus the changes that VASP finds in r²SCAN, since our DFT code can't add it with our PAW files that hold 4f electrons in the core."], "values": {"band_gap_eV": 2.39, "gap_type": "indirect", "valence_top_at": "Γ", "conduction_bottom_at": "K", "least_direct_gap_eV": 2.76, "least_direct_gap_at": "Γ", "band_gap_with_spin_orbit_eV": 2.3, "least_direct_gap_with_spin_orbit_eV": 2.66}, "structure": {"cell": {"a": 4.671, "c": 7.784}, "sites": [["Pr", "2d", "1/3", "2/3", 0.2658], ["Te", "1a", 0, 0, 0], ["S", "2d", "1/3", "2/3", 0.6356]], "relaxed_in": "r²SCAN+rVV10", "starting_structure": "a calculated one, made by putting other elements into a structure from the Materials Project or the Crystallography Open Database and relaxing it with the learned potential PET-OMat"}, "ground_state": {"method": "r²SCAN+rVV10", "program": "our DFT code", "energy_above_hull_meV_per_atom": 0, "band_gap_eV": 1.88, "band_gap_with_spin_orbit_eV": 1.78, "magnetic_order_without_4f_moments": "none"}, "notes_on_the_results": {"notes": ["The gap with spin–orbit coupling is HSE06's, less the 0.09 eV that the coupling takes from the gap in VASP's r²SCAN on this structure. That is only an estimate. The least direct gap with it is estimated in the same way. The coupling can't be added in our DFT code, since our PAW files with 4f electrons in the core are only scalar-relativistic."]}, "run_times": {"this_property": ["Our DFT code, HSE06 single point with band energies (5 atoms, 75 k-points, bands at 3 k-points): 46 s on 16 vCPUs (Intel Xeon)."]}}